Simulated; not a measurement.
{"series": "Responses to fields and strains: Hf0.5Zr0.5O2 with 2 La on cation sites and 2 X on anion sites, in a cell of 32 formula units, stress-free", "what_changes": "the element X", "about": "These values are gathered from the members' own records, and the series may have further members that aren't given here. A pair of members is compared in the methods that have both. The methods disagree on it if two put it in opposite orders, each by more than any stated margin, and it's otherwise too close to tell if one is within that margin. Signs are counted likewise. A percentage is null where the mean size is within the margin. Agreement between methods doesn't show that they're right.", "quantities": [{"quantity": "the polar phase's mean static permittivity", "methods_and_checks": ["DFT, for one domain at 0 K, from structures that the learned potential PET-MAD proposed. Each functional has its own relaxations. Against measurements, the static permittivity of stress-free cells in r²SCAN+rVV10 had errors of −31 to +145% (8 values) in HfO2 and its alloys and −11 to +27% (6 values) in ZrO2 and its alloys."], "members": [{"member": "F", "r²SCAN+rVV10": 23.6, "r²SCAN": 24.4, "PBEsol": 24.9, "LDA": 23.4, "HSE06": 23.5}, {"member": "Cl", "r²SCAN+rVV10": 23.9, "r²SCAN": 24.9, "PBEsol": 25.1, "LDA": 23.4, "HSE06": 24.1}, {"member": "H", "r²SCAN+rVV10": 23.2, "r²SCAN": 23.9, "PBEsol": 24.5, "LDA": 23.0, "HSE06": 23.0}], "agreement": {"margin": 0.2, "all methods": {"on_each_member's_sign": {"agree": 3, "disagree": 0}, "on_each_pair's_order": {"agree": 2, "disagree": 0, "too_close_to_tell": 1}}, "r²SCAN against r²SCAN+rVV10": {"on_each_member's_sign": {"agree": 3, "disagree": 0}, "on_each_pair's_order": {"agree": 3, "disagree": 0}, "mean_difference": 0.833, "mean_absolute_difference_as_percent_of_the_mean_size": 3.5, "mean_absolute_difference_in_changes_between_members_as_percent_of_their_mean_size": 42.9}, "PBEsol against r²SCAN+rVV10": {"on_each_member's_sign": {"agree": 3, "disagree": 0}, "on_each_pair's_order": {"agree": 2, "disagree": 0, "too_close_to_tell": 1}, "mean_difference": 1.27, "mean_absolute_difference_as_percent_of_the_mean_size": 5.4, "mean_absolute_difference_in_changes_between_members_as_percent_of_their_mean_size": 14.3}, "LDA against r²SCAN+rVV10": {"on_each_member's_sign": {"agree": 3, "disagree": 0}, "on_each_pair's_order": {"agree": 2, "disagree": 0, "too_close_to_tell": 1}, "mean_difference": -0.3, "mean_absolute_difference_as_percent_of_the_mean_size": 1.3, "mean_absolute_difference_in_changes_between_members_as_percent_of_their_mean_size": 42.9}, "HSE06 against r²SCAN+rVV10": {"on_each_member's_sign": {"agree": 3, "disagree": 0}, "on_each_pair's_order": {"agree": 3, "disagree": 0}, "mean_difference": -0.0333, "mean_absolute_difference_as_percent_of_the_mean_size": 0.7, "mean_absolute_difference_in_changes_between_members_as_percent_of_their_mean_size": 57.1}}}, {"quantity": "the polar phase's e33, in C/m²", "methods_and_checks": ["DFT, for one domain at 0 K, from structures that the learned potential PET-MAD proposed. Each functional has its own relaxations. Signs are for an axis along the polarisation, as counted from the fluorite structure. This quantity wasn't checked against measurements in HfO2 or ZrO2."], "members": [{"member": "F", "r²SCAN+rVV10": -1.55, "r²SCAN": -1.41, "PBEsol": -1.44, "LDA": -1.62, "HSE06": -1.37}, {"member": "Cl", "r²SCAN+rVV10": -1.51, "r²SCAN": -1.38, "PBEsol": -1.43, "LDA": -1.65, "HSE06": -1.42}, {"member": "H", "r²SCAN+rVV10": -1.57, "r²SCAN": -1.41, "PBEsol": -1.47, "LDA": -1.66, "HSE06": -1.36}], "agreement": {"margin": 0.015, "all methods": {"on_each_member's_sign": {"agree": 3, "disagree": 0}, "on_each_pair's_order": {"agree": 0, "disagree": 2, "too_close_to_tell": 1}}, "r²SCAN against r²SCAN+rVV10": {"on_each_member's_sign": {"agree": 3, "disagree": 0}, "on_each_pair's_order": {"agree": 2, "disagree": 0, "too_close_to_tell": 1}, "mean_difference": 0.143, "mean_absolute_difference_as_percent_of_the_mean_size": 9.3, "mean_absolute_difference_in_changes_between_members_as_percent_of_their_mean_size": 50.0}, "PBEsol against r²SCAN+rVV10": {"on_each_member's_sign": {"agree": 3, "disagree": 0}, "on_each_pair's_order": {"agree": 2, "disagree": 0, "too_close_to_tell": 1}, "mean_difference": 0.0967, "mean_absolute_difference_as_percent_of_the_mean_size": 6.3, "mean_absolute_difference_in_changes_between_members_as_percent_of_their_mean_size": 50.0}, "LDA against r²SCAN+rVV10": {"on_each_member's_sign": {"agree": 3, "disagree": 0}, "on_each_pair's_order": {"agree": 1, "disagree": 1, "too_close_to_tell": 1}, "mean_difference": -0.1, "mean_absolute_difference_as_percent_of_the_mean_size": 6.5, "mean_absolute_difference_in_changes_between_members_as_percent_of_their_mean_size": 116.7}, "HSE06 against r²SCAN+rVV10": {"on_each_member's_sign": {"agree": 3, "disagree": 0}, "on_each_pair's_order": {"agree": 0, "disagree": 2, "too_close_to_tell": 1}, "mean_difference": 0.16, "mean_absolute_difference_as_percent_of_the_mean_size": 10.4, "mean_absolute_difference_in_changes_between_members_as_percent_of_their_mean_size": 200.0}}}, {"quantity": "the polar phase's d33 with its plane clamped, in pm/V", "methods_and_checks": ["DFT, for one domain at 0 K, from structures that the learned potential PET-MAD proposed. Each functional has its own relaxations. Signs are for an axis along the polarisation, as counted from the fluorite structure. This quantity wasn't checked against measurements in HfO2 or ZrO2."], "members": [{"member": "F", "r²SCAN+rVV10": -4.28, "r²SCAN": -3.85, "PBEsol": -4.08, "LDA": -4.44, "HSE06": -3.62}, {"member": "Cl", "r²SCAN+rVV10": -4.62, "r²SCAN": -4.17, "PBEsol": -4.51, "LDA": -5.05, "HSE06": -4.15}, {"member": "H", "r²SCAN+rVV10": -4.41, "r²SCAN": -3.92, "PBEsol": -4.26, "LDA": -4.68, "HSE06": -3.65}], "agreement": {"margin": 0.05, "all methods": {"on_each_member's_sign": {"agree": 3, "disagree": 0}, "on_each_pair's_order": {"agree": 2, "disagree": 0, "too_close_to_tell": 1}}, "r²SCAN against r²SCAN+rVV10": {"on_each_member's_sign": {"agree": 3, "disagree": 0}, "on_each_pair's_order": {"agree": 3, "disagree": 0}, "mean_difference": 0.457, "mean_absolute_difference_as_percent_of_the_mean_size": 10.3, "mean_absolute_difference_in_changes_between_members_as_percent_of_their_mean_size": 17.6}, "PBEsol against r²SCAN+rVV10": {"on_each_member's_sign": {"agree": 3, "disagree": 0}, "on_each_pair's_order": {"agree": 3, "disagree": 0}, "mean_difference": 0.153, "mean_absolute_difference_as_percent_of_the_mean_size": 3.5, "mean_absolute_difference_in_changes_between_members_as_percent_of_their_mean_size": 26.5}, "LDA against r²SCAN+rVV10": {"on_each_member's_sign": {"agree": 3, "disagree": 0}, "on_each_pair's_order": {"agree": 3, "disagree": 0}, "mean_difference": -0.287, "mean_absolute_difference_as_percent_of_the_mean_size": 6.5, "mean_absolute_difference_in_changes_between_members_as_percent_of_their_mean_size": 79.4}, "HSE06 against r²SCAN+rVV10": {"on_each_member's_sign": {"agree": 3, "disagree": 0}, "on_each_pair's_order": {"agree": 2, "disagree": 0, "too_close_to_tell": 1}, "mean_difference": 0.63, "mean_absolute_difference_as_percent_of_the_mean_size": 14.2, "mean_absolute_difference_in_changes_between_members_as_percent_of_their_mean_size": 85.3}}}, {"quantity": "the tetragonal phase's mean static permittivity", "methods_and_checks": ["DFT, for one domain at 0 K, from structures that the learned potential PET-MAD proposed. Each functional has its own relaxations. Against measurements, the static permittivity of stress-free cells in r²SCAN+rVV10 had errors of −31 to +145% (8 values) in HfO2 and its alloys and −11 to +27% (6 values) in ZrO2 and its alloys."], "members": [{"member": "F", "note": "In r²SCAN and HSE06 the tetragonal cell has distorted with the cell's own period, and only 40 to 57% of the Hf and Zr that could have eight bonds keep them. That can halve its permittivity. The other methods are in a less distorted form.", "r²SCAN+rVV10": 54.1, "r²SCAN": 43.9, "PBEsol": 57.1, "LDA": 41.3, "HSE06": 48.7}, {"member": "Cl", "note": "In every method the tetragonal cell has distorted with the cell's own period, and only 30 to 37% of the Hf and Zr that could have eight bonds keep them. That can halve its permittivity.", "r²SCAN+rVV10": 31.4, "r²SCAN": 31.5, "PBEsol": 29.5, "LDA": 29.9, "HSE06": 37.8}, {"member": "H", "note": "In r²SCAN and HSE06 the tetragonal cell has distorted with the cell's own period, and only 60% of the Hf and Zr that could have eight bonds keep them. That can halve its permittivity. The other methods are in a less distorted form. The tetragonal phase's ions don't respond linearly to fields of ±1 MV/cm in r²SCAN+rVV10, so its linear values may hold only for much smaller ones.", "r²SCAN+rVV10": 69.9, "r²SCAN": 54.0, "PBEsol": 63.9, "LDA": 43.7, "HSE06": 51.3}], "agreement": {"margin": 0.4, "all methods": {"on_each_member's_sign": {"agree": 3, "disagree": 0}, "on_each_pair's_order": {"agree": 3, "disagree": 0}}, "r²SCAN against r²SCAN+rVV10": {"on_each_member's_sign": {"agree": 3, "disagree": 0}, "on_each_pair's_order": {"agree": 3, "disagree": 0}, "mean_difference": -8.67, "mean_absolute_difference_as_percent_of_the_mean_size": 16.9, "mean_absolute_difference_in_changes_between_members_as_percent_of_their_mean_size": 41.6}, "PBEsol against r²SCAN+rVV10": {"on_each_member's_sign": {"agree": 3, "disagree": 0}, "on_each_pair's_order": {"agree": 3, "disagree": 0}, "mean_difference": -1.63, "mean_absolute_difference_as_percent_of_the_mean_size": 7.0, "mean_absolute_difference_in_changes_between_members_as_percent_of_their_mean_size": 23.4}, "LDA against r²SCAN+rVV10": {"on_each_member's_sign": {"agree": 3, "disagree": 0}, "on_each_pair's_order": {"agree": 3, "disagree": 0}, "mean_difference": -13.5, "mean_absolute_difference_as_percent_of_the_mean_size": 26.1, "mean_absolute_difference_in_changes_between_members_as_percent_of_their_mean_size": 64.2}, "HSE06 against r²SCAN+rVV10": {"on_each_member's_sign": {"agree": 3, "disagree": 0}, "on_each_pair's_order": {"agree": 3, "disagree": 0}, "mean_difference": -5.87, "mean_absolute_difference_as_percent_of_the_mean_size": 19.6, "mean_absolute_difference_in_changes_between_members_as_percent_of_their_mean_size": 64.9}}}, {"quantity": "the monoclinic phase's mean static permittivity", "methods_and_checks": ["DFT, for one domain at 0 K, from structures that the learned potential PET-MAD proposed. Each functional has its own relaxations. Against measurements, the static permittivity of stress-free cells in r²SCAN+rVV10 had errors of −31 to +145% (8 values) in HfO2 and its alloys and −11 to +27% (6 values) in ZrO2 and its alloys."], "members": [{"member": "F", "r²SCAN+rVV10": 19.3, "r²SCAN": 19.9, "PBEsol": 20.1, "LDA": 18.9, "HSE06": 19.2}, {"member": "Cl", "r²SCAN+rVV10": 19.7, "r²SCAN": 20.3, "PBEsol": 20.6, "LDA": 19.4, "HSE06": 19.5}, {"member": "H", "r²SCAN+rVV10": 19.2, "r²SCAN": 19.6, "PBEsol": 20.0, "LDA": 19.0, "HSE06": 18.8}], "agreement": {"margin": 0.2, "all methods": {"on_each_member's_sign": {"agree": 3, "disagree": 0}, "on_each_pair's_order": {"agree": 2, "disagree": 0, "too_close_to_tell": 1}}, "r²SCAN against r²SCAN+rVV10": {"on_each_member's_sign": {"agree": 3, "disagree": 0}, "on_each_pair's_order": {"agree": 2, "disagree": 0, "too_close_to_tell": 1}, "mean_difference": 0.533, "mean_absolute_difference_as_percent_of_the_mean_size": 2.7, "mean_absolute_difference_in_changes_between_members_as_percent_of_their_mean_size": 40.0}, "PBEsol against r²SCAN+rVV10": {"on_each_member's_sign": {"agree": 3, "disagree": 0}, "on_each_pair's_order": {"agree": 2, "disagree": 0, "too_close_to_tell": 1}, "mean_difference": 0.833, "mean_absolute_difference_as_percent_of_the_mean_size": 4.3, "mean_absolute_difference_in_changes_between_members_as_percent_of_their_mean_size": 20.0}, "LDA against r²SCAN+rVV10": {"on_each_member's_sign": {"agree": 3, "disagree": 0}, "on_each_pair's_order": {"agree": 2, "disagree": 0, "too_close_to_tell": 1}, "mean_difference": -0.3, "mean_absolute_difference_as_percent_of_the_mean_size": 1.5, "mean_absolute_difference_in_changes_between_members_as_percent_of_their_mean_size": 40.0}, "HSE06 against r²SCAN+rVV10": {"on_each_member's_sign": {"agree": 3, "disagree": 0}, "on_each_pair's_order": {"agree": 2, "disagree": 0, "too_close_to_tell": 1}, "mean_difference": -0.233, "mean_absolute_difference_as_percent_of_the_mean_size": 1.2, "mean_absolute_difference_in_changes_between_members_as_percent_of_their_mean_size": 60.0}}}]}